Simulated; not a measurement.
{"formula": "FeIrBr6", "space_group": "P-31c", "property": "lattice thermal conductivity", "of": {"temperature_K": 600}, "method": {"name": "the phonons' Boltzmann equation with three-phonon, four-phonon and isotope scattering but none by spins, and wave-like tunnelling between branches, on forces from r²SCAN+U+rVV10", "program": "The DFT code, phono3py 4.13 and FourPhonon 1.3, with our own scripts for the force constants", "known_error": "In our test of r²SCAN+rVV10 near 300 K on 14 crystals of layers or chains, and none of molecules, it was typically a factor of 1.4 from the measured value, and mostly too high. None of those was a metal or a magnet, or held hydrogen."}, "notes": ["The crystal is taken as perfectly ordered, and any mixing of its elements on one kind of site, as in a solid solution, would usually lower the conductivity, and greatly if their masses differ widely.", "The conductivity is a mean over directions, for the perfect lattice as it is at 0 K, whether or not that survives to this temperature.", "The force constants were fitted to the forces in 84 randomly displaced supercells, with Born charges found by perturbation theory with PBEsol+U, on the crystal as relaxed in that, with a U of 3.5 eV on Fe.", "Across weak bonds the value is the least sure: in three layered crystals, other random supercells moved it by 11 to 24%, and the ratio of the best direction to the worst by up to 37%.", "The forces are those of the antiferromagnetic state that was calculated, at 0 K. Heat that the spins carry is left out, and so is their scattering of phonons. That scattering would lower the lattice's part, above all where the spins are disordered. In our test at 300 K, MnF₂, MnO and MnTe, and NiO and Fe₂O₃ with a U, came out at 0.7 to 1.4 times their measured conductivities, but Cr₂O₃ at 3.4 times.", "The strongest bonds set the cubic forces' share, which says little of a loosely held atom.", "The carriers' medians are weighted by the heat that each mode carries, and that of the free path needn't be the product of the other two. These medians follow whichever modes still carry the heat, so more scattering can raise them.", "The carriers' speed along a direction is only its part that way, and the figures that name no direction are of the mean.", "Branches are counted from the lowest at each wavevector.", "The phonons' mesh has 405 wavevectors, and a listed mode's share of the heat is that of all its equivalent wavevectors together. The modes nearest Γ also stand for the longer waves that the mesh misses, so their shares, and those of the lowest frequencies, depend on the mesh.", "Tunnelling between branches is in the conductivity, and is left out of the shares of the heat and of the medians.", "The heat capacity and the diffusivity too are the vibrations' alone.", "Wavevectors q are in the reciprocal axes of the conventional cell.", "The values leave out spin–orbit coupling.", "The remaining notes are on the crystal's structure and ground state.", "In our tests on five chlorides and bromides, the gap in r²SCAN with a U was up to 1.5 eV too narrow.", "With spin–orbit coupling a gap in r²SCAN+U+rVV10 is usually too narrow, so it needn't be nearer the real one than the gap without.", "r²SCAN+U+rVV10 can choose the wrong magnetic order, or give one to a crystal that really has none."], "structure": {"cell": {"a": 6.374, "c": 12.084}, "sites": [["Fe", "2a", 0, 0, 0.25], ["Ir", "2c", "1/3", "2/3", 0.25], ["Br", "12i", 0.0205, 0.3412, 0.1313]], "relaxed_in": "r²SCAN+U+rVV10 (U = 2.5 eV on Fe)", "starting_structure": "a calculated one, made by putting other elements into a structure from the Materials Project or the Crystallography Open Database and relaxing it with the learned potential PET-OMat"}, "values": {"conductivity_W_per_m_K": 1.3, "conductivity_by_axis_W_per_m_K": {"a": 1.7, "b": 1.7, "c": 0.39}, "isotopically_pure_conductivity_W_per_m_K": 1.3, "conductivity_in_100_nm_grains_W_per_m_K": 1.1, "conductivity_by_axis_within_one_100_nm_grain_W_per_m_K": {"a": 1.5, "b": 1.5, "c": 0.31}, "frequency_below_which_heat_is_carried_in_100_nm_grains_cm-1": {"50%": 37, "90%": 79}, "percent_of_heat_by_the_lowest_three_branches_in_100_nm_grains": 47, "lattice_thermal_diffusivity_mm2_per_s": 0.84, "isochoric_heat_capacity_MJ_per_m3_K": 1.54, "heat_carriers": {"median_free_path_nm": 13, "median_speed_km_per_s": 1.6, "median_lifetime_ps": 7.1, "percent_of_heat_capacity_that_carries_half_the_heat": 2.2}, "heat_carriers_along_the_best_direction": {"median_speed_km_per_s": 1.3, "median_lifetime_ps": 6.4, "percent_of_heat_capacity_that_carries_half_the_heat": 1.5}, "heat_carriers_along_the_worst_direction": {"median_speed_km_per_s": 1.0, "median_lifetime_ps": 13, "percent_of_heat_capacity_that_carries_half_the_heat": 0.35}, "frequency_below_which_heat_is_carried_cm-1": {"50%": 35, "90%": 70}, "percent_of_heat_by_frequency_cm-1": {"0 to 20": 18, "20 to 30": 26, "30 to 40": 16, "40 to 50": 13, "50 to 60": 12, "60 to 70": 5, "70 to 80": 2, "80 to 90": 1, "90 to 100": 2, "over 100": 5}, "percent_of_heat_by_branch": {"1": 16, "2": 18, "3": 18, "4": 8, "5": 16, "6": 9, "7 to 48": 15}, "modes_that_carry_the_most_heat": [{"branch": 3, "at": "q = (1/9, 0, 1/5)", "equivalent_wavevectors": 12, "frequency_cm-1": 23, "speed_km_per_s": 2.9, "lifetime_ps": 15, "percent_of_heat": 5.0}, {"branch": 3, "at": "q = (1/9, 0, 0)", "equivalent_wavevectors": 6, "frequency_cm-1": 21, "speed_km_per_s": 3.1, "lifetime_ps": 19, "percent_of_heat": 4.2}, {"branch": 2, "at": "q = (1/9, 0, 1/5)", "equivalent_wavevectors": 12, "frequency_cm-1": 14, "speed_km_per_s": 1.8, "lifetime_ps": 31, "percent_of_heat": 4.2}, {"branch": 2, "at": "q = (1/9, 0, 0)", "equivalent_wavevectors": 6, "frequency_cm-1": 13, "speed_km_per_s": 1.9, "lifetime_ps": 42, "percent_of_heat": 3.6}, {"branch": 1, "at": "q = (1/9, 0, 1/5)", "equivalent_wavevectors": 12, "frequency_cm-1": 13, "speed_km_per_s": 1.6, "lifetime_ps": 23, "percent_of_heat": 2.2}, {"branch": 5, "at": "q = (1/9, 0, 2/5)", "equivalent_wavevectors": 12, "frequency_cm-1": 27, "speed_km_per_s": 2.1, "lifetime_ps": 8.8, "percent_of_heat": 1.4}, {"branch": 3, "at": "q = (0, 0, 1/5)", "equivalent_wavevectors": 2, "frequency_cm-1": 12, "speed_km_per_s": 2.1, "lifetime_ps": 48, "percent_of_heat": 1.4}, {"branch": 1, "at": "q = (1/9, 0, 2/5)", "equivalent_wavevectors": 12, "frequency_cm-1": 17, "speed_km_per_s": 1.6, "lifetime_ps": 14, "percent_of_heat": 1.2}], "heat_capacity_weighted_anharmonic_linewidth_percent_of_frequency": 3.1, "that_linewidth_without_four_phonon_scattering_percent": 1.9, "cubic_forces_at_classical_thermal_displacements_percent_of_harmonic": 26, "four_phonon_percent_of_heat_carrying_phonons_scattering": 14, "tunnelling_percent_of_conductivity": 9}, "ground_state": {"method": "r²SCAN+U+rVV10", "program": "dft", "energy_above_hull_meV_per_atom": 0, "magnetic_order": "antiferromagnetic"}, "notes_on_the_results": {"notes": ["The conductivity would be 18% higher without four-phonon scattering, and 5% lower in the relaxation-time approximation.", "Our own correction for the longest sound waves, which phono3py's mesh samples poorly, gives 9% of the conductivity.", "The grains' walls are taken to scatter every phonon. The conductivity in grains includes 0.12 W/(m K) of tunnelling, which was calculated again with the walls' scattering added to the modes' widths. The values by axis within one grain include tunnelling.", "Tunnelling isn't calculated again for the mean values without four-phonon scattering and with one isotope of each element, but is held at 0.12 W/(m K).", "By the fitted force constants, the lowest optical mode at Γ is 21 cm⁻¹, moving the atoms mostly perpendicular to c, with 64% of its kinetic energy on Br and 28% on Ir; and the lowest mode of the waves that double the cell, at A, is 15 cm⁻¹, moving the atoms mostly perpendicular to c, with 65% of its kinetic energy on Br and 27% on Ir. Under 40 cm⁻¹ the fit can be off by tens of cm⁻¹, and can hide a weak instability. A mode can be low because its atoms are heavy, so these shares needn't show which atom is held most loosely.", "A separate calculation of its harmonic spectrum, by frozen waves, found no imaginary mode at its own wavevectors."]}, "run_times": {"this_property": ["Drawing of randomly displaced supercells: 2 s on 4 vCPUs (AMD EPYC).", "r²SCAN+U+rVV10 single point, 65 runs (spin-polarised): from 44 s (80 atoms, 4 k-points) to 9.1 min (64 atoms, 2×2×2 k-mesh) on 4 vCPUs, summing to 2.4 h.", "r²SCAN+U+rVV10 single point, 3 runs (80 atoms, spin-polarised): from 4 s (4 k-points) to 5 s (6 k-points) on one H100 GPU, summing to 13 s.", "r²SCAN+U+rVV10 single point, 20 runs (spin-polarised): from 15 s (48 atoms, 6 k-points) to 99 s (80 atoms, 6 k-points) on 16 vCPUs, summing to 16 min.", "PBEsol+U single point, 2 runs (16 atoms, spin-polarised): 11 s (32 k-points) and 77 s (144 k-points) on 4 vCPUs.", "PBEsol+U relaxation, 2 runs (16 atoms, spin-polarised): 41 s (108 k-points, 2 steps) and 43 s (48 k-points, 7 steps) on 4 vCPUs (Intel Xeon 6975P-C).", "PBEsol+U single point with band energies, 2 runs (16 atoms, 108 k-points, spin-polarised): 39 s (bands at 24 k-points) and 2.6 min (bands at 55 k-points) on 4 vCPUs (Intel Xeon).", "PBEsol+U DFPT permittivity and Born charges with their ground state (16 atoms, 75 k-points, further k-points of its own for the field's response, spin-polarised): 5.4 min on 4 vCPUs (Intel Xeon 6975P-C).", "phono3py and FourPhonon, phonon Boltzmann transport with three-phonon scattering and randomly sampled four-phonon processes, after a fit of force constants to given forces (16 atoms, 405 three-phonon q-points): 2.5 min on 16 vCPUs (AMD EPYC).", "Together these used 15 vCPU-hours and 13 s of an H100."]}}